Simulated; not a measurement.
{"formula": "CsCdF3", "space_group": "Pm-3m", "property": "surface energy and band edges", "of": {"face": "(1 0 0)", "terminations": ["CsF, with CdF2 at 2.24 Å beneath it as cut", "CdF2, with CsF at 2.24 Å beneath it as cut"]}, "method": {"name": "r²SCAN on a slab, with HSE06 for the band edges that are marked so", "program": "dft", "known_error": "In our tests on ten faces, ionisation energies were on average 0.4 eV off in HSE06 and 0.8 in r²SCAN, and up to 1.1 and 1.7 too low (MgO), and seven faces' affinities 0.3 and 0.4 eV off on average, and up to 0.9 and 1.2; the surface energy is untested."}, "notes": ["The band edges are the crystal's own, and leave out the face's states in the gap, which either side may hold.", "The cut breaks 20.0 Cs–F (3.16 Å) and 5.0 Cd–F (2.24 Å) bonds per nm², for the two new faces together.", "The slab's two sides differ, so its energy and stress are their means, and any pair of numbers is in the order of the terminations.", "The slab is bare and stoichiometric. A learned potential (PET-OMat) chose its cut and starting positions, from which r²SCAN relaxed it, with its middle held. A reconstruction may have been missed.", "The remaining notes are on the crystal's structure and ground state.", "The gap of a halide in r²SCAN is typically 25 to 35% too narrow, by our tests."], "values": {"mean_surface_energy_J_per_m2": 0.43, "ionisation_energy_eV": [5.94, 7.11], "electron_affinity_eV": [1.79, 2.96], "ionisation_energy_hse06_eV": [6.9, 7.99], "electron_affinity_hse06_eV": [1.48, 2.57], "empty_surface_states_below_conduction_bottom_eV": 0.37, "mean_tensile_surface_stress_averaged_over_directions_N_per_m": 1.0, "outer_atoms_move_out_from_slab_middle_A": [{"Cs": -0.09, "F": -0.04}, {"Cd": -0.03, "F": 0.03}]}, "structure": {"cell": {"a": 4.476}, "sites": [["Cs", "1a", 0, 0, 0], ["Cd", "1b", 0.5, 0.5, 0.5], ["F", "3c", 0, 0.5, 0.5]], "relaxed_in": "r²SCAN", "starting_structure": "a calculated one from the Materials Project", "slab": {"atoms": 25, "thickness_A": 22.4, "surface_cell": {"a": 4.48, "b": 4.48, "gamma": 90.0}}}, "ground_state": {"method": "r²SCAN", "program": "dft", "energy_above_hull_meV_per_atom": 0, "magnetic_order": "none"}, "run_times": {"this_property": ["The learned potential PET-OMat, first guess at the structure, which DFT may not use (5 atoms): 10 s on 4 vCPUs (Intel Xeon).", "The learned potential PET-OMat, screening and relaxations of candidate slabs, 3 runs (at most 128 atoms): from 39 s (1 face) to 3.0 min (7 faces) on 16 vCPUs, summing to 5.2 min.", "r²SCAN single point, 12 runs: from 8 s (5 atoms, 150 k-points) to 54 s (30 atoms, 10 k-points, cell with vacuum) on 4 vCPUs, summing to 4.0 min.", "r²SCAN single point, 6 runs (cell with vacuum): from 17 s (35 atoms, 20 k-points) to 45 s (90 atoms, 6 k-points) on 16 vCPUs (AMD EPYC), summing to 2.7 min.", "r²SCAN relaxation in a fixed cell (15 atoms, 16 k-points, cell with vacuum, 4 steps): 11 s on 4 vCPUs (Intel Xeon 6975P-C).", "r²SCAN relaxation in a fixed cell, 7 runs (cell with vacuum): from 12 s (25 atoms, 16 k-points, 4 steps) to 72 s (90 atoms, 4 k-points, 5 steps) on 16 vCPUs (AMD EPYC), summing to 3.7 min.", "r²SCAN single point with band energies, 4 runs (cell with vacuum): from 10 s (25 atoms, 25 k-points, bands at 23 k-points) to 1.7 min (90 atoms, 6 k-points, bands at 14 k-points) on 16 vCPUs (AMD EPYC), summing to 3.4 min.", "r²SCAN single point with band energies, 2 runs (5 atoms, bands at 1 k-point): 4 s (54 k-points) and 5 s (5×5×5 k-mesh) on 4 vCPUs (AMD EPYC).", "HSE06 single point with band energies (5 atoms, 54 k-points, bands at 1 k-point): 7 s on 16 vCPUs (AMD EPYC).", "HSE06 single point, 4 runs (cell with vacuum): from 13 s (15 atoms, 9 k-points) to 1.9 min (60 atoms, 4 k-points) on 16 vCPUs (AMD EPYC), summing to 3.5 min.", "Together these used 5.3 vCPU-hours.", "These runs were for 4 cuts of its faces together."]}}